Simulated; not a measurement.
{"formula": "LaPt3Al2", "space_group": "P6/mmm", "property": "surface energy and work function", "of": {"face": "(1 0 -1 0)", "terminations": ["LaPt, with Al at 1.63 Å beneath it as cut", "Al, with 2 Pt at 0.81 Å beneath it as cut"]}, "method": {"name": "r²SCAN on a slab", "program": "dft", "known_error": "In our r²SCAN tests, work functions were 0.2 eV too low on average and up to 0.7 (37 faces of 16 crystals), and five elements' mean surface energies within 21% of measurement; compounds' are untested."}, "notes": ["The surface stress is rough: in our test on one face of a metal, it went from 0.8 to 1.9 N/m with the mesh and the thickness.", "The cut breaks 18.0 La–Pt (3.44 Å), 13.5 La–Al (3.26 Å), 9.0 Pt–Al (2.56 Å) and 9.0 Pt–Pt (2.82 Å) bonds per nm², for the two new faces together.", "The slab's two sides differ, so its energy and stress are their means, and any pair of numbers is in the order of the terminations.", "The slab is bare and stoichiometric. A learned potential (PET-OMat) chose its cut and starting positions, from which r²SCAN relaxed it, with its middle held. A reconstruction may have been missed, and no other thickness was tried.", "The values leave out spin–orbit coupling."], "structure": {"cell": {"a": 5.642, "c": 3.949}, "sites": [["La", "1a", 0, 0, 0], ["Pt", "3g", 0.5, 0, 0.5], ["Al", "2c", "1/3", "2/3", 0]], "relaxed_in": "r²SCAN", "starting_structure": "a calculated one from the Materials Project", "slab": {"atoms": 18, "thickness_A": 14.7, "surface_cell": {"a": 3.95, "b": 5.64, "gamma": 90.0}}}, "values": {"mean_surface_energy_J_per_m2": 1.63, "work_function_eV": [3.68, 4.2], "mean_tensile_surface_stress_averaged_over_directions_N_per_m": 2.8, "outer_atoms_move_out_from_slab_middle_A": [{"La": 0.04, "Pt": -0.01}, {"Al": -0.09}]}, "ground_state": {"method": "r²SCAN", "program": "dft", "energy_above_hull_meV_per_atom": 0, "magnetic_order": "none"}, "notes_on_the_results": {"notes": ["Another cut of this face gives 1.67 J/m²."]}, "run_times": {"this_property": ["The learned potential PET-OMat, first guess at the structure, which DFT may not use (6 atoms): 8 s on 4 vCPUs (AMD EPYC).", "The learned potential PET-OMat, screening and relaxations of candidate slabs, 4 runs (at most 112 atoms): from 38 s (1 face) to 2.5 min (11 faces) on 16 vCPUs, summing to 5.0 min.", "r²SCAN relaxation in a fixed cell, 5 runs (cell with vacuum): from 19 s (18 atoms, 70 k-points, 5 steps) to 1.7 min (36 atoms, 35 k-points, 7 steps) on 16 vCPUs, summing to 3.8 min.", "r²SCAN single point, 7 runs: from 20 s (12 atoms, 980 k-points) to 71 s (30 atoms, 64 k-points, cell with vacuum) on 16 vCPUs, summing to 5.0 min.", "r²SCAN single point, 3 runs (6 atoms): from 19 s (1,700 k-points) to 98 s (1,856 k-points) on 4 vCPUs (Intel Xeon), summing to 3.0 min.", "r²SCAN relaxation in a fixed cell (60 atoms, 18 k-points, cell with vacuum, 5 steps): 1.8 min on 16 vCPUs (AMD EPYC).", "r²SCAN single point, 2 runs: 72 s (12 atoms, 928 k-points) and 3.0 min (60 atoms, 32 k-points, cell with vacuum) on 16 vCPUs.", "Together these used 5.5 vCPU-hours.", "These runs were for 6 cuts of its faces together."]}}